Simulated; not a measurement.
{"formula": "Zr2ON2", "space_group": "P1", "property": "band gap", "method": {"name": "HSE06, without phonons or spin–orbit coupling, but for the values that name the coupling", "program": "dft", "known_error": "In our tests on 150 semiconductors to which it gave 1 to 4 eV, HSE06 missed the measured gap by 0.3 eV on average, and was up to about 1 eV too narrow in ionic ones."}, "notes": ["HSE06's band edges were sought on its k-mesh, at points where the ground state's bands lie at or near their edges, and where its own levels pointed to a narrower gap. So a place that symmetry doesn't fix is usually taken from those bands, and is only rough.", "Coordinates of k are in the reciprocal axes of the conventional cell."], "structure": {"cell": {"a": 8.784, "b": 8.788, "c": 8.79, "alpha": 109.63, "beta": 109.41, "gamma": 109.35}, "sites": [["Zr", "1a", 0, 0, 0], ["Zr", "1a", 0.0012, 0.4944, 0.5106], ["Zr", "1a", 0.0302, 0.2719, 0.8198], ["Zr", "1a", 0.21, 0.2385, 0.5383], ["Zr", "1a", 0.2387, 0.0142, 0.7858], ["Zr", "1a", 0.2442, 0.5279, 0.2992], ["Zr", "1a", 0.2882, 0.8159, 0.0389], ["Zr", "1a", 0.4627, 0.7696, 0.749], ["Zr", "1a", 0.4892, 0.0564, 0.5672], ["Zr", "1a", 0.5119, 0.5708, 0.0764], ["Zr", "1a", 0.529, 0.2729, 0.3287], ["Zr", "1a", 0.7157, 0.7443, 0.5426], ["Zr", "1a", 0.7391, 0.5291, 0.7797], ["Zr", "1a", 0.7413, 0.0186, 0.2923], ["Zr", "1a", 0.7876, 0.3154, 0.0439], ["Zr", "1a", 0.9616, 0.7697, 0.2564], ["O", "1a", 0.0242, 0.7512, 0.0315], ["O", "1a", 0.2342, 0.5567, 0.0456], ["O", "1a", 0.2908, 0.3005, 0.824], ["O", "1a", 0.4725, 0.4809, 0.2714], ["O", "1a", 0.5227, 0.0641, 0.8366], ["O", "1a", 0.7342, 0.2477, 0.2363], ["O", "1a", 0.7813, 0.2852, 0.7797], ["O", "1a", 0.9894, 0.0372, 0.2551], ["N", "1a", 0.0071, 0.2542, 0.0601], ["N", "1a", 0.0186, 0.5684, 0.2999], ["N", "1a", 0.2052, 0.7559, 0.7557], ["N", "1a", 0.2159, 0.9833, 0.5178], ["N", "1a", 0.2618, 0.49, 0.5256], ["N", "1a", 0.2816, 0.0721, 0.0606], ["N", "1a", 0.4769, 0.3012, 0.5524], ["N", "1a", 0.4851, 0.7976, 0.5154], ["N", "1a", 0.5129, 0.0191, 0.324], ["N", "1a", 0.5205, 0.7866, 0.0185], ["N", "1a", 0.7003, 0.5104, 0.012], ["N", "1a", 0.72, 0.7672, 0.8053], ["N", "1a", 0.7611, 0.7989, 0.3323], ["N", "1a", 0.7878, 0.5335, 0.556], ["N", "1a", 0.974, 0.2637, 0.5613], ["N", "1a", 0.9777, 0.9957, 0.742]], "relaxed_in": "r²SCAN", "starting_structure": "a calculated one from the Materials Project"}, "values": {"band_gap_eV": 2.65, "gap_type": "indirect", "valence_top_at": "near k = (0.29, −0.31, 0.42)", "conduction_bottom_at": "Γ", "least_direct_gap_eV": 2.88, "least_direct_gap_at": "Γ", "band_gap_with_spin_orbit_eV": 2.65}, "ground_state": {"method": "r²SCAN", "program": "dft", "energy_above_hull_meV_per_atom": 0, "band_gap_eV": 1.96, "magnetic_order": "none"}, "notes_on_the_results": {"notes": ["Spin–orbit coupling doesn't change the gap in r²SCAN on this structure, and so is taken not to change HSE06's."]}, "run_times": {"this_property": ["HSE06 single point with band energies (40 atoms, 3×3×3 k-mesh, bands at 8 k-points): 96 s on 32 vCPUs (AMD EPYC).", "r²SCAN+SOC single point with band energies (40 atoms, 3×3×3 k-mesh, with a search for the band edges over many further k-points): 4.2 min on 16 vCPUs (AMD EPYC).", "Together these used 2.0 vCPU-hours.", "Of these, the runs added for a study of the band edges with spin–orbit coupling (methods run: r²SCAN+SOC) used 67 vCPU-minutes.", "A calculation may also rest on runs that weren't added for it."]}}